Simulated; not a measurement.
{"material": "amorphous SiO₂/largely crystalline HfO₂ with an oxide layer of 75% Nb and 25% La", "family": "dipole layers between amorphous silica and largely crystalline hafnia", "design": {"dopant": "Nb", "codopant": "La", "share": 25}, "added_cations_1e14_per_cm2": {"La": 1.81, "Nb": 5.44}, "method": "Learned potentials made this structure. NEP89 quenched the two films, and PET-MAD relaxed them, and then, with every mass set to 25 u, melted the middle of the stack at 5000 K, held it at 3200 K for 4.5 ps, cooled it to 1400 K in 9 ps and then to 100 K, and relaxed it. r²SCAN at 500 eV (PAW, Γ point, dipole correction) then relaxed it for up to 12 steps, towards 0.12 eV/Å. Atoms tagged 0 stayed where the potentials put them, and those tagged 2 moved as one body. The undoped stacks' and crystalline oxides' values were calculated beforehand in the DFT code, with the same PAW files. A threshold shift is the vacuum step of a blank, which is the same stack with a layer of HfO₂, less this stack's.", "check_against_measurements": "This method missed its check: for six elements, differences between mean shifts were 0.32 V off, where 0.25 was allowed and predicting no change gives 0.44. That supports a large change's direction, and not its size. The other quantities are unchecked. No measured shift was compared for Nb.", "limits": "There is no silicon channel, gate metal or fixed charge, and the layer was put at the interface by hand. The potentials have no explicit long-range electrostatics. PET-MAD's energies favour large dipoles more than r²SCAN's do, so it probably exaggerates differences between layers. The slab's free faces can set its gap. The melt's height is fixed by an assumed volume for each oxide, which the added thickness mostly repeats.", "note": "This is one small glass. Its step scatters from glass to glass by 0.6 to 1.2 V, depending on the layer, so only the mean of many is a prediction. A state's shares are as the DFT code divides it among the atoms, and another division would give other shares.", "zero_of_the_shifts": "The blank only adds HfO₂ to HfO₂, which should shift nothing, yet its vacuum step lies 0.26 ± 0.05 V from that of the stack with no layer, for an unknown cause. So the zero of these shifts is unsure by about that much, and those from the blank were mostly more negative than the measured ones. This layer's mean shift is negative from the blank and positive from the stack with no layer, so the calculation doesn't show which way it moves a threshold.", "threshold_shift_of_all_cells_V": {"mean": -0.256, "standard_error": 0.071, "cells": 127, "mean_from_the_stack_with_no_layer": 0.009}, "r2SCAN": {"vacuum_step_hafnia_less_silica_eV": -1.193, "slab_gap_eV": 3.282, "highest_filled_state_shares": {"Si": 0.0, "O": 0.95, "Hf": 0.04, "Nb": 0.01, "La": 0.0}, "lowest_empty_state_shares": {"Si": 0.01, "O": 0.3, "Hf": 0.03, "Nb": 0.65, "La": 0.02}, "threshold_shift_V": -0.347, "largest_force_left_eV_per_angstrom": 0.064, "dopants": {"La": {"effective_coordination_number": 5.21, "oxygen_bond_angstrom": 2.401, "share_of_its_oxygens_on_Si": 0.33, "share_of_its_oxygens_on_Hf": 0.67}, "Nb": {"effective_coordination_number": 4.7, "oxygen_bond_angstrom": 1.92, "share_of_its_oxygens_on_Si": 0.2, "share_of_its_oxygens_on_Hf": 0.72}}, "Si_O_Si_bridges": 43, "oxygens_on_one_Si": 10, "O_O_bonds": 0}, "structure_from_the_learned_potentials": {"cell_angstrom": [10.5, 10.5, 30.0], "elements": "Si O Si O O O O Si Si Si O Si Si O O O O O Si O O O Si Si O O Si O O Si Si O Si O O O O O Si O O Si O O O O O Si Si O O O O Si Si O O O O O O Si Si O O O O Si O Si O O O Hf Hf O Hf Hf O Hf Hf O O O O O O O O O Hf Hf Hf O O O O O O O Hf Hf Hf Hf O O O O Hf O O O Hf O O Hf O O O O O Hf O O O O O Hf O O O O Hf O Hf Hf Hf Hf O O O O O Hf O O O Nb La O O O O Nb O O O O Nb O O La O O O Nb O O Nb Nb", "tags": "11111001000011011001110101010110000100111000010100101100000111001011101122211121121121111122211112121112121211111212221211212212111211111211122111111111111111111111111111", "positions_angstrom": [[6.378, 7.068, 9.619], [1.941, 1.327, 20.129], [2.183, 5.139, 11.654], [3.162, 1.181, 12.192], [7.135, 0.409, 9.778], [4.228, 0.771, 6.084], [3.615, 0.023, 8.439], [0.139, 5.237, 9.728], [8.544, 1.323, 6.2], [1.654, 8.799, 6.704], [7.317, 7.693, 6.181], [6.32, 3.353, 6.236], [6.238, 5.883, 12.524], [7.195, 3.28, 10.254], [10.498, 6.438, 8.625], [7.88, 2.04, 14.873], [9.194, 4.746, 10.241], [3.289, 8.769, 6.535], [4.272, 9.977, 7.054], [7.118, 8.323, 10.201], [0.588, 1.312, 11.978], [6.109, 6.165, 10.96], [1.027, 1.058, 5.916], [5.9, 3.088, 9.282], [3.034, 5.487, 8.101], [5.062, 1.929, 10.048], [7.544, 6.204, 6.824], [6.431, 0.647, 12.196], [8.376, 9.32, 8.064], [3.305, 10.065, 11.882], [8.226, 3.977, 11.289], [3.107, 3.1, 7.21], [0.102, 6.146, 7.046], [7.594, 2.522, 5.652], [7.888, 10.376, 5.784], [9.099, 3.021, 12.28], [9.104, 5.886, 6.517], [1.35, 9.315, 8.246], [1.976, 1.943, 11.388], [9.704, 10.376, 10.187], [0.832, 5.788, 11.072], [2.081, 4.222, 7.746], [1.308, 1.248, 7.521], [0.946, 4.78, 6.738], [2.177, 1.953, 5.137], [2.109, 3.512, 11.634], [8.712, 1.345, 7.844], [5.768, 0.641, 10.737], [7.343, 9.203, 6.784], [6.665, 4.953, 6.244], [3.547, 9.369, 13.302], [1.139, 9.95, 5.657], [4.588, 9.958, 10.868], [4.075, 5.707, 9.299], [8.544, 0.18, 8.968], [5.803, 9.532, 7.176], [6.145, 2.661, 7.715], [0.892, 7.412, 6.396], [7.179, 6.339, 8.403], [7.487, 4.848, 12.479], [1.114, 4.045, 9.099], [0.326, 10.29, 11.464], [2.012, 0.276, 8.632], [4.918, 3.121, 5.399], [3.383, 5.693, 10.754], [10.025, 1.533, 5.555], [1.929, 1.324, 9.875], [6.216, 7.733, 14.937], [5.058, 4.436, 9.226], [3.613, 2.255, 5.91], [4.838, 7.113, 9.046], [10.104, 9.498, 12.684], [2.06, 9.534, 23.014], [9.066, 7.863, 24.144], [0.327, 5.426, 22.536], [0.287, 6.212, 20.598], [9.074, 2.507, 21.906], [7.041, 0.407, 15.707], [9.076, 4.437, 23.041], [9.141, 6.282, 16.292], [5.456, 7.692, 20.338], [7.317, 6.618, 24.272], [7.345, 3.646, 21.335], [8.962, 1.654, 19.922], [5.565, 1.47, 23.718], [1.418, 9.671, 15.181], [9.038, 4.723, 14.901], [2.391, 6.833, 15.639], [9.449, 6.786, 18.518], [3.711, 2.54, 18.356], [3.808, 0.135, 23.551], [7.309, 0.134, 23.563], [5.564, 7.871, 24.138], [3.601, 8.776, 20.389], [3.827, 3.556, 21.239], [1.763, 4.401, 19.286], [7.692, 5.144, 17.359], [3.819, 9.057, 24.854], [8.863, 9.538, 19.614], [9.067, 1.467, 23.734], [0.184, 0.392, 19.651], [4.337, 2.778, 16.501], [3.678, 10.195, 15.137], [3.827, 5.429, 22.534], [3.763, 6.12, 20.544], [2.066, 1.471, 23.716], [9.154, 4.091, 19.276], [2.056, 6.964, 22.337], [5.883, 5.995, 17.305], [3.975, 1.084, 21.733], [7.35, 6.799, 20.596], [5.041, 6.682, 15.422], [2.049, 2.435, 21.858], [5.577, 4.443, 23.031], [7.285, 7.317, 16.079], [0.306, 0.133, 23.561], [5.557, 6.963, 22.332], [3.817, 6.616, 24.275], [7.06, 0.316, 17.639], [0.312, 9.053, 24.863], [9.639, 0.042, 16.093], [7.193, 3.577, 18.81], [7.306, 9.056, 24.863], [4.136, 4.893, 17.226], [2.076, 4.441, 23.033], [0.317, 6.612, 24.281], [7.29, 1.061, 21.776], [7.332, 5.427, 22.534], [0.333, 3.487, 21.549], [5.996, 2.024, 19.788], [2.708, 1.3, 16.086], [5.566, 9.536, 23.002], [3.725, 4.382, 19.211], [1.884, 7.145, 18.429], [7.36, 0.378, 19.616], [9.183, 7.67, 20.289], [5.622, 2.488, 21.899], [2.063, 7.866, 24.143], [1.258, 10.004, 17.953], [0.569, 8.918, 20.476], [0.149, 0.955, 21.739], [9.07, 6.96, 22.336], [9.06, 9.53, 23.017], [2.046, 7.621, 20.406], [5.692, 9.254, 15.089], [8.118, 9.625, 14.459], [0.164, 5.104, 16.969], [9.241, 3.065, 14.219], [7.707, 9.292, 12.11], [3.392, 3.856, 15.013], [1.821, 9.597, 11.224], [2.284, 5.679, 13.167], [4.924, 5.332, 13.241], [0.773, 0.974, 16.49], [3.498, 9.137, 16.797], [10.426, 8.023, 16.474], [0.234, 2.288, 15.014], [0.259, 1.814, 17.985], [9.978, 9.063, 14.745], [5.135, 1.147, 15.448], [6.218, 3.006, 17.14], [3.894, 0.359, 19.358], [5.794, 4.876, 19.217], [9.463, 7.339, 14.422], [6.608, 7.299, 13.374], [1.821, 8.196, 16.895], [5.99, 9.59, 20.178], [5.432, 7.482, 18.398], [3.484, 5.61, 14.613], [0.078, 5.111, 18.802]]}, "structure_after_r2SCAN": {"cell_angstrom": [10.5, 10.5, 30.0], "elements": "Si O Si O O O O Si Si Si O Si Si O O O O O Si O O O Si Si O O Si O O Si Si O Si O O O O O Si O O Si O O O O O Si Si O O O O Si Si O O O O O O Si Si O O O O Si O Si O O O Hf Hf O Hf Hf O Hf Hf O O O O O O O O O Hf Hf Hf O O O O O O O Hf Hf Hf Hf O O O O Hf O O O Hf O O Hf O O O O O Hf O O O O O Hf O O O O Hf O Hf Hf Hf Hf O O O O O Hf O O O Nb La O O O O Nb O O O O Nb O O La O O O Nb O O Nb Nb", "tags": "11111001000011011001110101010110000100111000010100101100000111001011101122211121121121111122211112121112121211111212221211212212111211111211122111111111111111111111111111", "positions_angstrom": [[6.371, 7.031, 9.616], [2.183, 0.874, 19.926], [2.177, 5.02, 11.66], [3.195, 1.035, 12.178], [7.146, 0.396, 9.764], [4.228, 0.771, 6.084], [3.615, 0.023, 8.439], [0.152, 5.219, 9.717], [8.544, 1.323, 6.2], [1.654, 8.799, 6.704], [7.317, 7.693, 6.181], [6.32, 3.353, 6.236], [6.332, 5.688, 12.435], [7.242, 3.199, 10.163], [10.498, 6.438, 8.625], [8.113, 1.608, 14.594], [9.194, 4.727, 10.169], [3.289, 8.769, 6.535], [4.272, 9.977, 7.054], [7.082, 8.303, 10.189], [0.632, 1.129, 12.047], [6.215, 6.042, 10.895], [1.027, 1.058, 5.916], [5.896, 3.05, 9.277], [3.034, 5.487, 8.101], [5.073, 1.898, 10.07], [7.544, 6.204, 6.824], [6.428, 0.539, 12.183], [8.376, 9.32, 8.064], [3.363, 9.935, 11.79], [8.294, 3.852, 11.189], [3.107, 3.1, 7.21], [0.102, 6.146, 7.046], [7.594, 2.522, 5.652], [7.888, 10.376, 5.784], [9.214, 2.837, 12.055], [9.104, 5.886, 6.517], [1.35, 9.315, 8.246], [1.988, 1.818, 11.431], [9.721, 10.341, 10.167], [0.832, 5.709, 11.095], [2.081, 4.222, 7.746], [1.308, 1.248, 7.521], [0.946, 4.78, 6.738], [2.177, 1.953, 5.137], [2.07, 3.391, 11.655], [8.712, 1.345, 7.844], [5.784, 0.586, 10.714], [7.343, 9.203, 6.784], [6.665, 4.953, 6.244], [3.691, 9.143, 13.14], [1.139, 9.95, 5.657], [4.622, 9.897, 10.756], [4.069, 5.659, 9.31], [8.544, 0.18, 8.968], [5.803, 9.532, 7.176], [6.145, 2.661, 7.715], [0.892, 7.412, 6.396], [7.179, 6.339, 8.403], [7.557, 4.639, 12.42], [1.129, 4.031, 9.095], [0.365, 10.149, 11.41], [2.012, 0.276, 8.632], [4.918, 3.121, 5.399], [3.371, 5.578, 10.755], [10.025, 1.533, 5.555], [1.895, 1.285, 9.893], [6.419, 7.401, 14.875], [5.05, 4.392, 9.218], [3.613, 2.255, 5.91], [4.818, 7.078, 9.102], [10.168, 9.268, 12.581], [2.307, 9.055, 22.819], [9.313, 7.384, 23.949], [0.574, 4.947, 22.341], [0.522, 5.752, 20.405], [9.324, 2.044, 21.72], [7.221, 0.072, 15.572], [9.323, 3.957, 22.846], [9.367, 5.867, 16.139], [5.689, 7.236, 20.153], [7.564, 6.138, 24.077], [7.591, 3.173, 21.153], [9.206, 1.199, 19.748], [5.812, 0.991, 23.523], [1.593, 9.322, 15.037], [9.211, 4.304, 14.731], [2.62, 6.541, 15.56], [9.686, 6.339, 18.327], [3.961, 2.12, 18.156], [4.054, -0.344, 23.356], [7.556, -0.345, 23.368], [5.811, 7.392, 23.942], [3.833, 8.33, 20.195], [4.076, 3.096, 21.039], [2.005, 3.964, 19.098], [7.954, 4.696, 17.18], [4.066, 8.578, 24.659], [9.102, 9.079, 19.42], [9.314, 0.987, 23.539], [0.413, -0.052, 19.468], [4.514, 2.415, 16.29], [3.852, 9.842, 15.022], [4.074, 4.95, 22.339], [4.004, 5.666, 20.357], [2.313, 0.991, 23.521], [9.394, 3.64, 19.092], [2.302, 6.485, 22.142], [6.129, 5.526, 17.132], [4.208, 0.625, 21.546], [7.593, 6.352, 20.4], [5.257, 6.309, 15.314], [2.299, 1.953, 21.665], [5.824, 3.964, 22.836], [7.507, 6.909, 15.966], [0.553, -0.347, 23.366], [5.804, 6.484, 22.137], [4.064, 6.136, 24.08], [7.291, -0.029, 17.489], [0.559, 8.573, 24.668], [9.818, -0.318, 15.918], [7.435, 3.105, 18.587], [7.553, 8.576, 24.668], [4.328, 4.495, 17.05], [2.323, 3.961, 22.838], [0.564, 6.133, 24.086], [7.531, 0.578, 21.584], [7.579, 4.948, 22.339], [0.581, 3.018, 21.36], [6.236, 1.567, 19.598], [2.888, 0.941, 15.92], [5.813, 9.056, 22.807], [3.964, 3.942, 19.03], [2.068, 6.737, 18.272], [7.605, -0.084, 19.466], [9.422, 7.213, 20.094], [5.862, 2.012, 21.701], [2.31, 7.387, 23.948], [1.426, 9.603, 17.791], [0.803, 8.473, 20.314], [0.408, 0.496, 21.556], [9.317, 6.48, 22.141], [9.307, 9.051, 22.822], [2.279, 7.182, 20.239], [5.846, 8.9, 15.047], [8.241, 9.157, 14.414], [0.401, 4.688, 16.769], [9.45, 2.693, 13.989], [7.73, 9.203, 12.079], [3.562, 3.5, 14.814], [1.871, 9.496, 11.136], [2.352, 5.5, 13.179], [4.996, 5.112, 13.092], [0.937, 0.644, 16.276], [3.677, 8.829, 16.722], [10.601, 7.664, 16.33], [0.437, 1.949, 14.85], [0.463, 1.427, 17.811], [10.148, 8.668, 14.607], [5.318, 0.786, 15.283], [6.427, 2.639, 16.89], [4.126, -0.095, 19.111], [6.043, 4.402, 19.018], [9.692, 6.939, 14.258], [6.746, 7.063, 13.287], [1.989, 7.866, 16.798], [6.227, 9.125, 19.974], [5.664, 7.007, 18.222], [3.655, 5.285, 14.529], [0.32, 4.655, 18.61]]}, "run_times": ["melt and quench of 2 cells with the learned potential PET-MAD, 64 runs (170 atoms): 2,543 to 5,488 s each on 4 vCPUs (AMD EPYC, Intel Xeon).", "r²SCAN relaxation, 128 runs (170 atoms): 110 to 845 s each on 16 vCPUs (AMD EPYC, Intel Xeon).", "HSE06 single point, 4 runs (170 atoms): 463 to 545 s each on 16 vCPUs (AMD EPYC)."]}